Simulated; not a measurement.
{"formula": "BiTeS", "space_group": "C2/m", "property": "quasiparticle band gap", "method": {"name": "G₀W₀ from HSE06, without phonons or spin–orbit coupling", "program": "dft", "known_error": "In our tests on nine simple compounds of Tl, Pb or Bi, G₀W₀ from r²SCAN was 0.7 eV too wide on average without spin–orbit coupling, and a start from HSE06 adds about 0.25 eV."}, "caution": "The crystal's structure or ground state is in some doubt; see the notes after the results.", "values": {"band_gap_eV": null}, "structure": {"cell": {"a": 15.265, "b": 4.265, "c": 5.859, "beta": 107.04}, "sites": [["Bi", "4i", 0.1609, 0, 0.2548], ["Te", "4i", 0.4887, 0, 0.7268], ["S", "4i", 0.214, 0, 0.7155]], "relaxed_in": "r²SCAN+rVV10", "starting_structure": "a calculated one from the Alexandria database"}, "ground_state": {"method": "r²SCAN+rVV10", "program": "dft", "energy_above_hull_meV_per_atom": 53, "band_gap_eV": 0.0, "band_gap_with_spin_orbit_eV": 0.0, "magnetic_order": "none"}, "notes_on_the_results": {"notes": ["G₀W₀ gives no result, since HSE06 leaves this crystal with no gap, or one under 0.1 eV, and so would screen it as a metal. It counts as no value, but on 160 k-points and with nothing extrapolated, the gap was 0.10 eV at the start and 0.23 in G₀W₀.", "The remaining notes are on the crystal's structure and ground state.", "The ground state's bands, in r²SCAN+rVV10, touch or overlap only slightly, and that functional can close a real gap.", "Spin–orbit coupling takes the ground state's density of states at the Fermi level from 0.05 to 0.07 per eV per atom."]}, "run_times": {"this_property": ["G₀W₀@HSE06 quasiparticle energies with their ground state, 5 runs (6 atoms): from 23 s (2×2×2 k-mesh, 490 bands, 105 eV screening cutoff) to 96 s (2×2×2 k-mesh, 1,781 bands, 260 eV screening cutoff) on 16 vCPUs (AMD EPYC), summing to 3.8 min.", "G₀W₀@HSE06 quasiparticle energies with their ground state (6 atoms, 2×2×2 k-mesh, 451 bands, 100 eV screening cutoff): 36 s on 4 vCPUs (AMD EPYC).", "G₀W₀@HSE06 quasiparticle energies with their ground state (6 atoms, 160 k-points, 451 bands, 100 eV screening cutoff): 80 s on 60 vCPUs (AMD EPYC).", "r²SCAN+rVV10 single point with band energies (6 atoms, 240 k-points, bands at 27 k-points): 17 s on 4 vCPUs (AMD EPYC).", "Together these used 2.4 vCPU-hours."]}}